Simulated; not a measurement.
{"formula": "CsNbB2O6", "space_group": "Pmn2_1", "property": "relaxed structure and ground state", "method": {"name": "vdW-DF-cx", "program": "VASP 6.6.1", "in_general": "The crystal is relaxed with density functional theory in VASP, a plane-wave PAW code, using vdW-DF-cx, a nonlocal van der Waals functional, with spin. DFT starts from a learned potential's guess (PET-MAD or PET-OMat) where that lies near the starting structure, and from the starting structure too where the guess goes far. A few collinear magnetic orders are tried wherever a moment survives, and the relaxation keeps the starting symmetry unless such an order lowers it. All this is at 0 K, for perfectly ordered crystals, without zero-point energy, spin–orbit coupling or a Hubbard U. VASP gives the energies, forces and stresses, and our own optimiser moves the atoms and the cell, with the stress corrected for the finite cutoff."}, "values": {"volume_Å3_per_atom": 14.67, "density_g_per_cm3": 3.89, "formation_energy_eV_per_atom": -2.591, "band_gap_eV": 3.24, "least_direct_gap_eV": 3.42, "magnetic_order": "none"}, "structure": {"cell": {"a": 7.591, "b": 3.972, "c": 9.728}, "sites": [["Cs", "2a", 0, 0.0391, 0], ["Nb", "2a", 0, 0.3705, 0.3913], ["B", "4b", 0.1636, 0.5145, 0.6793], ["O", "2a", 0, 0.5447, 0.746], ["O", "2a", 0, 0.9151, 0.391], ["O", "4b", 0.1774, 0.4237, 0.5449], ["O", "4b", 0.1904, 0.4145, 0.2556]], "relaxed_in": "vdW-DF-cx", "starting_structure": "a measured one from the Crystallography Open Database", "before_relaxation": {"space_group": "Pmn2_1", "cell": {"a": 7.527, "b": 3.988, "c": 9.717}, "sites": [["Cs", "2a", 0, 0.073, 0], ["Nb", "2a", 0, 0.3852, 0.3913], ["B", "4b", 0.1633, 0.509, 0.6784], ["O", "2a", 0, 0.535, 0.7453], ["O", "2a", 0, 0.94, 0.3904], ["O", "4b", 0.1782, 0.446, 0.5432], ["O", "4b", 0.1902, 0.437, 0.2677]]}}, "measured": ["Measured at an unlisted temperature: a = 7.527 Å, b = 3.988 Å and c = 9.717 Å (Akella and Keszler, Journal of Solid State Chemistry, 1995; COD 1510644). The relaxed volume is 0.6% larger. In the measured cell, the relaxed fractional coordinates put every atom within 0.14 Å of its measured place."], "notes_on_the_results": {"notes": ["Relaxed CsNbB₂O₆: space group Pmn2_1, 20 atoms in the primitive cell, 14.67 Å³ per atom, 3.89 g/cm³", "Neighbours: Cs has 8 O at 3.09 to 3.28 Å [5 more O at 3.80 to 3.84 Å]. Nb has 6 O at 1.81 to 2.16 Å [NbO₆ octahedron, uneven bonds, angles 83 to 96°]. B has 3 O (2 at 1.36 and 1 at 1.41 Å). O1 has 2 B at 1.41 Å (124° apart) and 2 Cs at 3.16 and 3.18 Å. O2 has 2 Nb at 1.81 and 2.16 Å (180° apart). O3 has 1 B at 1.36 Å, 1 Nb at 2.02 Å (B–O–Nb 133°) and 2 Cs at 3.09 and 3.28 Å. O4 has 1 B at 1.36 Å, 1 Nb at 1.96 Å (B–O–Nb 169°) and 1 Cs at 3.24 Å. The shortest Cs–B distance is 3.56 Å, Cs–Cs 3.97 Å and Nb–Nb 3.97 Å.", "DFT ends in this structure both from the starting structure and from a learned potential's guess.", "Formation energy: −2.591 eV per atom, from bcc Cs (space group Im-3m), bcc Nb (space group Im-3m), α-rhombohedral B (space group R-3m) and O₂ molecules.", "Magnetism: no moments survive from a start with parallel spins.", "Band gap (vdW-DF-cx): 3.24 eV, indirect, from the zone-boundary point k = (0, 0.5, 0) to Γ. The least direct gap is 3.42 eV, at Γ. Here k is in the reciprocal axes of the conventional cell."]}, "run_times": {"this_calculation": ["VASP, vdW-DF-cx single point, 3 runs (20 atoms): from 78 s (16 k-points, spin-polarised, light settings) to 1.9 min (72 k-points) on 32 vCPUs (AMD EPYC), summing to 4.5 min.", "The learned potential PET-OMat, finite-difference Hessian to precondition DFT's relaxation, 2 runs (20 atoms): 9 to 14 s each on 4 vCPUs (AMD EPYC).", "VASP, vdW-DF-cx relaxation, 2 runs (20 atoms, 7 steps): 5.0 min (16 k-points) and 5.8 min (12 k-points) on 32 vCPUs.", "VASP, vdW-DF-cx single point with band energies (20 atoms, 36 k-points, bands at 103 k-points): 2.9 min on 32 vCPUs (AMD EPYC).", "Together these used 9.8 vCPU-hours."]}}